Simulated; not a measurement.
{"formula": "Sc2ZnB6", "space_group": "Pbam", "property": "electric field gradients and quadrupole couplings", "method": {"name": "r²SCAN", "program": "dft", "known_error": "In our tests on 74 crystals, 83 quadrupole couplings of various elements lay typically 10% from the measured ones, and within 25% four times in five, though small ones can be far off."}, "notes": ["The gradients are for atoms at rest. Vzz is the tensor's principal value of largest size. A coupling is the size of eQVzz/h, for the isotope's tabulated quadrupole moment Q (Stone, IAEA, INDC(NDS)-0833, 2021). A site's number counts its element's sites in the structure's order."], "caution": "Some of these results are doubtful; see the notes after them.", "structure": {"cell": {"a": 8.92, "b": 11.226, "c": 3.452}, "sites": [["Sc", "4g", 0.0564, 0.1289, 0], ["Sc", "4g", 0.1794, 0.4141, 0], ["Zn", "4g", 0.1397, 0.6783, 0], ["B", "4h", 0.022, 0.2885, 0.5], ["B", "4h", 0.0514, 0.5633, 0.5], ["B", "4h", 0.1017, 0.9723, 0.5], ["B", "4h", 0.1318, 0.8203, 0.5], ["B", "4h", 0.2025, 0.2397, 0.5], ["B", "4h", 0.2466, 0.0779, 0.5]], "relaxed_in": "r²SCAN", "starting_structure": "a calculated one from the Open Quantum Materials Database"}, "values": {"sites": {"Sc1": {"Vzz_1e21_V_per_m2": -0.54, "asymmetry": 0.46, "isotope": "45Sc", "quadrupole_coupling_size_MHz": 2.88, "highest_NQR_line_MHz": 0.602}, "Sc2": {"Vzz_1e21_V_per_m2": -1.04, "asymmetry": 0.15, "isotope": "45Sc", "quadrupole_coupling_size_MHz": 5.51, "highest_NQR_line_MHz": 1.18}, "Zn": {"Vzz_1e21_V_per_m2": 1.83, "asymmetry": 0.48, "isotope": "67Zn", "quadrupole_coupling_size_MHz": 5.4, "highest_NQR_line_MHz": 1.56}, "B1": {"Vzz_1e21_V_per_m2": 1.19, "asymmetry": 0.46, "Vzz_axis": "along c", "isotope": "11B", "quadrupole_coupling_size_MHz": 1.17, "highest_NQR_line_MHz": 0.606}, "B2": {"Vzz_1e21_V_per_m2": 1.66, "asymmetry": 0.44, "Vzz_axis": "along c", "isotope": "11B", "quadrupole_coupling_size_MHz": 1.63, "highest_NQR_line_MHz": 0.839}, "B3": {"Vzz_1e21_V_per_m2": -0.83, "asymmetry": 0.43, "Vzz_axis": "at 24° to its shortest bond (to B)", "isotope": "11B", "quadrupole_coupling_size_MHz": 0.81, "highest_NQR_line_MHz": 0.417}, "B4": {"Vzz_1e21_V_per_m2": 1.49, "asymmetry": 0.51, "Vzz_axis": "along c", "isotope": "11B", "quadrupole_coupling_size_MHz": 1.46, "highest_NQR_line_MHz": 0.763}, "B5": {"Vzz_1e21_V_per_m2": 1.38, "asymmetry": 0.62, "Vzz_axis": "along c", "isotope": "11B", "quadrupole_coupling_size_MHz": 1.36, "highest_NQR_line_MHz": 0.721}, "B6": {"Vzz_1e21_V_per_m2": 1.14, "asymmetry": 0.37, "Vzz_axis": "along c", "isotope": "11B", "quadrupole_coupling_size_MHz": 1.12, "highest_NQR_line_MHz": 0.572}}}, "ground_state": {"method": "r²SCAN", "program": "dft", "energy_above_hull_meV_per_atom": 30, "magnetic_order": "none"}, "notes_on_the_results": {"notes": ["By Löwdin's projections, B2's p orbital along the axis of Vzz holds 0.86 electrons, and the two across it 0.94 each on average; B4's p orbital along the axis of Vzz holds 0.88 electrons, and the two across it 0.93 each on average; B5's p orbital along the axis of Vzz holds 0.90 electrons, and the two across it 0.92 each on average. These counts move charge from anions to cations, so they compare only between sites with like neighbours, and to about 0.03 electron. In our tests an imbalance of under 0.2 electron followed the gradient poorly.", "At Sc1, Sc2 and Zn, a coarser mesh of k-points may change the gradient by up to a quarter, or by 0.04 × 10²¹ V/m² where it is small."]}, "run_times": {"this_property": ["r²SCAN single point with electric field gradients, 2 runs (36 atoms): 14 s (162 k-points) and 25 s (320 k-points) on 16 vCPUs.", "r²SCAN single point (36 atoms, 240 k-points): 24 s on 16 vCPUs (AMD EPYC).", "Together these used 17 vCPU-minutes."]}}